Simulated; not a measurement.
{"formula": "Cs2SrBr3Cl", "space_group": "Immm", "property": "spin–orbit splittings at the band edges", "method": {"name": "r²SCAN with spin–orbit coupling", "program": "dft", "known_error": "In our tests on 11 semiconductors with no atom heavier than tellurium, r²SCAN's split-off energies were typically 5% under the measured ones (in Carrier and Wei, arXiv:cond-mat/0403409), while its gaps are usually too narrow, and its spin splittings have had only one test against measurement (Sakano et al., arXiv:1205.3005)."}, "notes": ["The bands, and so the gap, were made self-consistent with spin–orbit coupling, with no atom moved.", "The crystal has an inversion, which with time reversal keeps every level twofold, so no band's spins are split.", "Coordinates of k are in the reciprocal axes of the conventional cell.", "The remaining notes are on the crystal's structure and ground state.", "The gap of a halide in r²SCAN+rVV10 is typically 25 to 35% too narrow, by our tests."], "structure": {"cell": {"a": 5.584, "b": 5.844, "c": 18.123}, "sites": [["Cs", "4i", 0, 0, 0.3601], ["Sr", "2a", 0, 0, 0], ["Br", "2d", 0.5, 0, 0.5], ["Br", "4i", 0, 0, 0.1658], ["Cl", "2b", 0, 0.5, 0.5]], "relaxed_in": "r²SCAN+rVV10", "starting_structure": "a calculated one from the Alexandria database"}, "values": {"r²SCAN_gap_without_the_coupling_eV": 5.08, "r²SCAN_gap_with_the_coupling_eV": 4.99, "valence_top_at": "Γ", "conduction_bottom_at": "Γ", "valence_spin_splitting_meV": 0, "valence_spin_splitting_coefficient_α_eV_Å": 0, "conduction_spin_splitting_meV": 0, "conduction_spin_splitting_coefficient_α_eV_Å": 0}, "ground_state": {"method": "r²SCAN+rVV10", "program": "dft", "energy_above_hull_meV_per_atom": 45, "magnetic_order": "none"}, "notes_on_the_results": {"notes": ["Without the coupling, the valence edge at the zone-boundary point k = (0.5, 0.5, 0) has three levels within 210 meV. With it, the second pair of levels there lies 131 meV lower than the first, and the third 283 meV lower. The closest fit to one threefold level has a split-off energy of 169 meV. That doesn't count as a value, since without the coupling another level lies only 124 meV beyond them, and may be among those pairs.", "Without the coupling, the conduction edge isn't a threefold level that lies clear of the other bands, so it gets no split-off energy."]}, "run_times": {"this_property": ["r²SCAN single point, 2 runs (7 atoms): 10 s (147 k-points) and 11 s (32 k-points) on 4 vCPUs (Intel Xeon).", "r²SCAN single point with band energies, 2 runs (7 atoms, 32 k-points): 11 s (bands at 19 k-points) and 25 s (bands at 61 k-points) on 4 vCPUs (Intel Xeon).", "r²SCAN+SOC single point with band energies (7 atoms, 32 k-points, with a search for the band edges over many further k-points): 12 s on 16 vCPUs (Intel Xeon).", "Together these used 7.0 vCPU-minutes."]}}